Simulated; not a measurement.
{"formula": "BaLa2In2Se7", "space_group": "Pbam", "property": "orbital make-up of the electronic states", "method": {"name": "r²SCAN+rVV10, with Löwdin's projections of the states", "program": "our DFT code", "known_error": "In our tests on 61 crystals, our DFT code and VASP agreed within 0.05 eV on a centre and 1 point on a share nine times in ten, but another choice of orbitals often changes a share by 10 to 60% of itself, and typically moves a centre by 0.1 eV, or by 0.3 for an early metal's d and 0.7 for a metal's p."}, "notes": ["Our DFT code projects the states on free atoms' orbitals, made orthogonal by Löwdin's method, and our own script averages over energy, so counts and shares are approximate.", "A shell's centre is the mean energy of the middle 80% of its filled states, over all its element's atoms, and its marks are the means around their 10% and 90% points. Its count includes its share of the bonds, so a formally empty shell has one too.", "Energies are from the valence-band top, and states are counted down to −12 eV, or −17 for Ba 5p, La 5d, In 5s, In 5p and Se 4p. A shell may have gaps between its marks, so its centre is a mean and needn't be a level. Weight in a distant band can pull a mark far out, and the centre too.", "The shares of the highest filled and the lowest empty state are means over any states that are degenerate with them. Those within 0.3 eV can differ, since a flatter band nearby can outweigh that state.", "The rest of the states lies in shells that aren't named, such as most elements' outer s, or in no orbital, as between the atoms. Most metals' empty p shells aren't projected on, so their neighbours' counts and shares take in part of that weight.", "The empty d shell of Ba is projected on for the shares, and not for the counts.", "The d shells of Ba and La are wide enough to take in part of the neighbours' states, so their weight in the filled states can be too high.", "The f shell of La is empty in the free atom, so its count is mixed in from other states, and its weight in the filled states depends much on the projection.", "These states are calculated without spin–orbit coupling, which would split Ba 5p, In 5p and Se 4p.", "The remaining notes are on the crystal's structure and ground state.", "The gap in r²SCAN+rVV10 is typically 20 to 30% too narrow, by our tests."], "values": {"filled_shells": {"Ba 5p": {"electrons_per_atom": 6.0, "centre_eV": -12.9, "lower_mark_eV": -13.4, "upper_mark_eV": -11.9}, "La 5d": {"electrons_per_atom": 1.7, "centre_eV": null, "lower_mark_eV": null, "upper_mark_eV": -1.2}, "La 4f": {"electrons_per_atom": 0.2, "centre_eV": -1.45, "lower_mark_eV": -3.5, "upper_mark_eV": -0.6}, "In 5s": {"electrons_per_atom": 1.0, "centre_eV": -6.03, "lower_mark_eV": -12.6, "upper_mark_eV": -3.6}, "In 5p": {"electrons_per_atom": 1.7, "centre_eV": null, "lower_mark_eV": null, "upper_mark_eV": -1.4}, "Se 4p": {"electrons_per_atom": 4.7, "centre_eV": -2.04, "lower_mark_eV": -4.1, "upper_mark_eV": -0.7}}, "shares_within_0.3_eV_of_the_valence_band_top_percent": {"Se 4p": 91, "La 5d": 3, "In 5p": 2, "La 4f": 1, "Ba 5d": 1, "the rest": 3}, "shares_within_0.3_eV_of_the_conduction_band_bottom_percent": {"In 5s": 30, "Se 4p": 24, "La 5d": 15, "Ba 5d": 13, "In 5p": 4, "La 4f": 2, "the rest": 13}, "shares_of_the_highest_filled_state_percent": {"Se 4p": 94, "In 5p": 1, "La 5d": 1, "the rest": 3}, "shares_of_the_lowest_empty_state_percent": {"In 5s": 36, "Se 4p": 22, "Ba 5d": 12, "La 5d": 10, "In 5p": 3, "La 4f": 1, "the rest": 15}}, "structure": {"cell": {"a": 12.138, "b": 12.955, "c": 4.207}, "sites": [["Ba", "2a", 0, 0, 0], ["La", "4g", 0.1184, 0.3566, 0], ["In", "4h", 0.2132, 0.6207, 0.5], ["Se", "2d", 0, 0.5, 0.5], ["Se", "4g", 0.1409, 0.717, 0], ["Se", "4h", 0.08, 0.1939, 0.5], ["Se", "4h", 0.2109, 0.9344, 0.5]], "relaxed_in": "r²SCAN+rVV10", "starting_structure": "a calculated one from the Open Quantum Materials Database"}, "ground_state": {"method": "r²SCAN+rVV10", "program": "our DFT code", "energy_above_hull_meV_per_atom": 0, "magnetic_order": "none"}, "notes_on_the_results": {"notes": ["Part of La 5d lies far down, among the s bands, which pull its lower mark down to −11.1 eV, and can pull its centre too, which comes out at −3.08 eV, so neither is given as a value.", "Part of In 5p lies far down, among the s bands, which pull its lower mark down to −12.7 eV, and can pull its centre too, which comes out at −5.47 eV, so neither is given as a value.", "The highest energy at which Ba 5p holds most of the states is −12.69 eV, with no empty range between that and the next filled states."]}, "run_times": {"this_property": ["Our DFT code, r²SCAN+rVV10 single point with density of states, 2 runs (24 atoms, 54 k-points, 325-point k-mesh for the density of states): 91 to 99 s each on 16 vCPUs (AMD EPYC).", "Of these, the runs added for the analysis of the shells (methods run: r²SCAN+rVV10) used 24 vCPU-minutes.", "Of these, the runs added for the analysis of the band edges (methods run: r²SCAN+rVV10) used 26 vCPU-minutes.", "A calculation may also rest on runs that weren't added for it."]}}